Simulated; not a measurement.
{"formula": "Ba2ZnF6", "space_group": "I4/mmm", "property": "Bader charges", "method": {"name": "r²SCAN, with Bader's analysis of the density", "program": "our DFT code", "known_error": "In our tests on over 100 crystals, our DFT code's and VASP's mean charges of an element differed by 0.01 e in the median, and by about 0.3 e at most, in perchlorates, where our DFT code's match a calculation with all the electrons."}, "notes": ["A Bader charge is not an oxidation state: in a salt it's usually smaller, and in an alloy it also counts how the atoms share the space.", "Our own script averages the atoms' charges, and gives any maximum of the density on a bond between two like atoms of a non-metal or metalloid to those atoms.", "The remaining notes are on the crystal's structure and ground state.", "The gap of a halide in r²SCAN is typically 25 to 35% too narrow, by our tests."], "structure": {"cell": {"a": 4.123, "c": 15.961}, "sites": [["Ba", "4e", 0, 0, 0.3496], ["Zn", "2a", 0, 0, 0], ["F", "4c", 0, 0.5, 0], ["F", "4d", 0, 0.5, 0.25], ["F", "4e", 0, 0, 0.1212]], "relaxed_in": "r²SCAN", "starting_structure": "a calculated one from the Materials Project"}, "values": {"mean_charges_e": {"Ba": 1.73, "Zn": 1.49, "F": -0.82}, "mean_basin_volumes_Å3": {"Ba": 23.2, "Zn": 8.2, "F": 13.5}}, "ground_state": {"method": "r²SCAN", "program": "our DFT code", "energy_above_hull_meV_per_atom": 4, "magnetic_order": "none"}, "run_times": {"this_property": ["Our DFT code, r²SCAN single point with Bader charges (9 atoms, 400 k-points): 5 s on 4 vCPUs (AMD EPYC)."]}}